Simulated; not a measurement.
{"property": "adsorption energy", "adsorbate": "CCTBA", "adsorbate_name": "dicobalt hexacarbonyl tert-butylacetylene", "adsorbate_formula": "C12H10Co2O6", "surface": "bare monoclinic ZrO₂(-111)", "series": ["Adsorption of CCTBA on bare oxides, changing the oxide", "Adsorption of CCTBA on monoclinic ZrO₂(-111), changing how the surface is ended"], "definition": "The energy of the slab with one adsorbate, less those of the relaxed clean slab and the free adsorbate, so that a negative one means binding. It has no zero-point, thermal or spin–orbit term.", "method": "Plane-wave PAW DFT, with a dipole correction and Gaussian smearing of 0.01 eV, extrapolated to none. r²SCAN+rVV10 relaxed the slabs at a cutoff of 570 eV with the Γ point. rev-vdW-DF2, RPBE-D3, HSE06-D3 and ωB97M-V are self-consistent single points on those structures, at 510 eV (570 for ωB97M-V). D3 is the dftd3 library's, with zero damping for RPBE and Becke–Johnson damping for HSE06. The free adsorbate is in a box, at Γ, relaxed from a conformer that the learned potential OrbMol chose. The DFT code's cutoffs are the middle of a smooth edge, and its single points have its search for lower electronic states. The slab's runs have no spin, and that with the adsorbate was tested for a magnetic state.", "slab": "The slab was cut from the bulk crystal, with 3 trilayers, of which the lowest is held. Its back is bare and relaxed. Its cell has 72 O and 36 Zr, and one adsorbate on one side, which is 0.75 per nm².", "search": "The learned potential PET-MAD with D3 and another learned potential proposed poses from 240 starts and 64 further moves. DFT took a few steps in 14 trials, and went on to relax 5. The search was for the whole molecule, and didn't look for its reactions, whose products may lie much lower. A further search with PET-MAD, from 80 more starts, let the molecule's ligands slip on its metal, and DFT's trials include its best whole poses. Starts were put in contact, so a barrier may lie between the gas and a structure here.", "known_errors": "Against 25 measured energies of small molecules on bare MgO, TiO₂ and ZnO, r²SCAN+rVV10 passed our check. It missed them by 0.12 eV on average (20% of their mean), always binding too strongly, and changes between like cases by 0.08 eV (23%). The other methods' errors in the energies were 9% in rev-vdW-DF2, 17% in RPBE-D3, 24% in HSE06-D3 and 19% in ωB97M-V. None of those adsorbates had Co, so this case counts as unchecked. In 76 adsorptions of molecules on silicon and, less often, its oxide and nitride, mostly weak ones, the mean differences from our values corrected to CCSD(T) were 8% (0.05 eV) for r²SCAN+rVV10, 10% for rev-vdW-DF2, 12% for ωB97M-V, 15% for RPBE-D3 and 17% for HSE06-D3. In 70 random cases, two searches that were at least as thorough as this one differed by over 0.05 eV in five (by up to 1.2 eV, or about 50%), and in a sixth only one of them found a minimum with the molecule whole. So a lower structure is missed in a few per cent or more. In 25 cases, 1.3 to 2 times the area moved the energy by 0.02 eV on average (1%), and 0.19 at most. In 27 cases on nine crystalline faces, a slab half as thick again moved it by 0.01 eV on average (1%) and 0.08 at most, but on rutile TiO₂(110) the thickness moved it by up to 0.3 eV (12%).", "adsorption_energy_eV": {"r²SCAN+rVV10": -1.84, "rev-vdW-DF2": -1.36, "RPBE-D3": -0.83, "HSE06-D3": -2.0, "ωB97M-V": -1.75}, "agreement": "The 5 functionals agree on the sign. They span 1.17 eV, or 64% of r²SCAN+rVV10's value.", "lower_product_from_another_start": {"about": "So in r²SCAN+rVV10 the whole adsorbate is at best metastable. The barrier to this wasn't calculated and may be high, and other products may lie lower.", "binding": "2 of its O are each bonded to 1 Zr of the surface; 1 of its Co is bonded to 1 O of the surface. It has rearranged. Within the adsorbate 1 Co–C bond opened and 1 C–C and 1 Co–C bonds formed.", "energy_from_the_same_zero_eV": {"r²SCAN+rVV10": -2.07, "rev-vdW-DF2": -1.64, "RPBE-D3": -1.21, "HSE06-D3": -2.31, "ωB97M-V": -2.05}}, "log10_of_the_desorption_rate_per_s": {"about": "Only an estimate, which takes the binding energy for the barrier. Its prefactor of 1e16 per second is assumed, and could be off by two or three powers of ten. Each 0.1 eV of error in the energy is about another, and r²SCAN+rVV10 mostly binds too strongly, so the true rate is probably higher, and may lie outside the range. A reaction may come first.", "150 °C": {"r²SCAN+rVV10": -6, "range_over_the_functionals": [-8, 6]}, "300 °C": {"r²SCAN+rVV10": 0, "range_over_the_functionals": [-2, 9]}}, "in_r²SCAN+rVV10": {"geometry": {"about": "A bond here is a distance within 0.4 Å of the sum of two covalent radii, or 0.3 Å with H.", "binding": "3 of its O are each bonded to 1 Zr of the surface; 1 of its C is bonded to 1 O of the surface.", "bonds_to_the_surface": {"adsorbate O (which had bonds to 1 C) to surface Zr (which had bonds to 6 O)": {"ang": [2.22, 2.44, 2.49], "bond_index_ICOBI": [0.45, 0.21, 0.18]}, "adsorbate C (which had bonds to 1 Co and 1 O) to surface O (which had bonds to 2 Zr)": {"ang": [1.32], "bond_index_ICOBI": [1.16]}}, "height_of_its_lowest_O_over_the_outermost_O_ang": 1.02, "its_most_changed_bonds_free_and_adsorbed_ang": {"Co–C": [[1.781, 1.921], [1.944, 2.017], [1.966, 2.032], [1.783, 1.725]], "C–O": [[1.142, 1.273], [1.142, 1.168], [1.142, 1.164], [1.141, 1.156]], "Co–Co": [[2.445, 2.474]]}, "angles_free_and_adsorbed_deg": {"at its bonded C": [[179.3], [129.0]]}, "largest_move_in_the_slab_but_for_H_ang": {"O": 0.27}, "shortest_distance_to_its_periodic_images_ang": 5.84}, "parts_of_the_energy_eV": {"straining_the_slab": 1.55, "straining_the_adsorbate": 1.89, "between_its_periodic_images_without_the_slab": 0.0, "joining_the_two_in_those_shapes": -5.28}, "rVV10's_term_within_the_whole_eV": -0.82, "bader_charges_e": {"net_on_the_adsorbate's_atoms": -0.22, "at_its_closest_bonds_before_and_after": {"adsorbate C (which had bonds to 1 Co and 1 O)": [1.01, 1.34], "surface O (which had bonds to 2 Zr)": [-1.21, -1.31], "adsorbate O (which had bonds to 1 C)": [-1.19, -1.25], "surface Zr (which had bonds to 6 O)": [2.65, 2.69]}}, "dipole_of_the_free_adsorbate_debye": 2.81, "shift_of_the_vacuum_level_on_adsorption_eV": 0.07, "other_relaxed_structures": [{"binding": "3 of its O are each bonded to 1 Zr of the surface; 1 of its C is bonded to 1 O of the surface; 1 of its Co is bonded to 1 Zr of the surface; 1 of its C is bonded to 1 Zr of the surface.", "closest_bonds": ["adsorbate O (which had bonds to 1 C) to surface Zr (which had bonds to 6 O), 2.28 Å", "adsorbate C (which had bonds to 1 Co and 1 O) to surface O (which had bonds to 2 Zr), 1.32 Å"], "energy_from_the_same_zero_eV": -1.73}], "structure": {"about": "In Å, from the slab's nearest atom, with z along the outward normal.", "cell_ang": [[11.97, 0.0, 0.0], [-4.981, 11.115, 0.0], [0.0, 0.0, 33.0]], "adsorbate": ["C -0.01 2.22 6.06", "C -0.59 1.68 4.75", "C -1.79 0.77 5.06", "C -1.07 2.84 3.87", "C 0.45 0.84 4.06", "C 1.46 0.00 4.33", "Co 2.10 1.40 3.02", "C 1.43 2.49 1.87", "O 1.09 3.19 1.00", "C 3.42 0.76 2.08", "O 4.25 0.49 1.31", "C 2.95 2.41 4.19", "O 3.54 3.08 4.91", "Co 0.59 -0.53 2.71", "C -0.72 -1.57 3.13", "O -1.59 -2.29 3.34", "C -0.45 0.13 1.24", "O -1.58 0.71 1.25", "C 1.69 -1.75 2.05", "O 2.42 -2.58 1.70", "H -0.77 2.81 6.58", "H 0.85 2.87 5.87", "H 0.31 1.40 6.71", "H -1.49 -0.11 5.63", "H -2.53 1.32 5.64", "H -2.27 0.44 4.13", "H -0.26 3.56 3.71", "H -1.43 2.48 2.91", "H -1.89 3.36 4.37", "H 2.02 -0.41 5.15"], "nearest_atoms_of_the_slab": ["O 0.00 0.00 0.00", "Zr -1.90 0.90 -0.93", "Zr 1.42 3.04 -1.42", "Zr 3.93 0.59 -1.16", "O 2.72 -1.00 -0.60", "O -0.56 2.45 -1.14", "O 3.36 2.64 -0.65", "O 0.26 4.84 -1.22", "O -3.00 -1.09 -0.61", "Zr 3.87 -2.90 -0.88", "O 5.18 -1.21 -0.96", "O -2.97 2.76 -0.51", "O 5.96 1.14 -1.24", "O 2.64 -4.78 -0.61", "Zr 0.94 -0.98 -1.64", "O -0.33 -2.53 -1.09", "O 5.41 -3.79 -0.03", "O -0.86 -0.06 -2.47", "O 1.85 1.03 -1.98", "Zr -1.76 4.29 -1.23", "O 2.63 4.62 -2.17", "O 6.04 3.66 -0.05"]}}, "orbital_levels_from_the_vacuum_eV": {"about": "A thin slab's edges differ from a thick crystal's, and may be those of either face. An empty level within 1.2 eV of the vacuum is left out.", "r²SCAN+rVV10": {"clean_slab_over_the_whole_zone": {"highest_filled": -6.85, "lowest_empty": -2.74}, "free_adsorbate": {"highest_filled": -6.08, "lowest_empty": -3.33}, "with_the_adsorbate_on_the_mesh": {"highest_filled": -5.53, "lowest_empty": -3.03, "shares_of_those_on_the_adsorbate": [0.96, 0.95]}}, "HSE06": {"clean_slab_over_the_whole_zone": {"highest_filled": -7.54, "lowest_empty": -2.34}, "free_adsorbate": {"highest_filled": -6.54, "lowest_empty": -2.63}, "with_the_adsorbate_on_the_mesh": {"highest_filled": -5.99, "lowest_empty": -2.45, "shares_of_those_on_the_adsorbate": [0.96, 0.25]}}}, "runs_below": "They are those on the slab with its adsorbate, and any that ran out of memory. The references' had like inputs, and are left out with their warnings. The first steps were stopped after six on purpose, which the DFT code can call a failure.", "run_times": ["relaxations with a learned potential, and not DFT (138 atoms): 52 s on one shared H100.", "search for poses with the learned potential PET-MAD-S 1.6.0 and D3, 2 runs (138 atoms): 1,663 to 2,350 s each on 16 vCPUs (AMD EPYC).", "r²SCAN+rVV10 first steps from several poses in the DFT code, 4 runs (138 atoms): 410 to 991 s each on 8 vCPUs (Intel Xeon).", "r²SCAN+rVV10 relaxation, 5 runs (138 atoms): 497 to 761 s each on 8 vCPUs (AMD EPYC, Intel Xeon).", "run in the DFT code that needed more memory, 3 runs: 234 to 286 s each on 8 vCPUs (AMD EPYC).", "r²SCAN+rVV10 single point, 3 runs (138 atoms): 360 to 423 s each on 16 vCPUs (AMD EPYC).", "rev-vdW-DF2 and RPBE single points, 2 runs (138 atoms): 63 to 85 s each on 8 vCPUs (AMD EPYC).", "HSE06 single point, 2 runs (138 atoms): 18 to 19 s each on one H200.", "ωB97M-V single point, 2 runs (138 atoms): 41 to 45 s each on one H200."]}